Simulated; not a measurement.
{"formula": "GaAs", "space_group": "F-43m", "property": "the elastic constants, and the bulk, shear and Young's moduli", "method": {"name": "small strains, starting from the crystal as relaxed in optB88-vdW", "program": "VASP 6.6.1", "run_in": "optB88-vdW", "as_run": ["VASP strained the relaxed crystal, in optB88-vdW."], "in_general": "The cell is strained slightly along each independent direction, its atoms are relaxed, and the elastic constants are read from the stresses, in the ground state's own method and magnetic order. The moduli are Hill's means for a dense polycrystal at 0 K. They say how a perfect crystal gives at first, and nothing of when it yields or breaks. Our DFT code, VASP or ABINIT gives the forces and stresses, and our own scripts fit the constants to them. Outside our DFT code they also relax the atoms, and they correct VASP's stress for its cutoff."}, "notes": ["VASP strained the relaxed crystal, in optB88-vdW."], "structure": {"cell": {"a": 5.735}, "sites": [["Ga", "4a", 0, 0, 0], ["As", "4c", 0.25, 0.25, 0.25]], "relaxed_in": "optB88-vdW", "starting_structure": "a measured one from the Crystallography Open Database"}, "values": {"bulk_modulus_in_GPa": 61, "shear_modulus_in_GPa": 40, "Young's_modulus_in_GPa": 99}, "notes_on_the_results": {"notes": ["Elastic constants in GPa (atoms relaxed under strains of about 2%): C₁₁ = 98.6, C₁₂ = 42.6, C₄₄ = 51.2.", "A polycrystal, by Hill's mean: bulk modulus 61.2 GPa, shear modulus 40.2 GPa, Young's modulus 98.9 GPa, Poisson's ratio 0.23."]}, "run_times": {"this_calculation": ["The learned potential PET-OMat, finite-difference Hessian to precondition DFT's relaxation, 2 runs (2 atoms): 10 s each on 4 vCPUs (AMD EPYC).", "VASP, optB88-vdW relaxation in a fixed cell for the elastic constants, 2 runs (2 atoms, 20×20×20 k-mesh, 3 steps): 2.8 to 2.9 min each on 16 vCPUs (AMD EPYC).", "Together these used 92 vCPU-minutes."]}}